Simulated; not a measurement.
{"formula": "IrBiP", "space_group": "P2_1/c", "property": "Seebeck coefficient against doping and temperature", "of": {"carriers": "holes"}, "method": {"name": "Boltzmann equation at a constant relaxation time, on HSE06's bands with spin–orbit coupling, as our own script fitted them to its levels and r²SCAN's", "program": "The DFT code and BoltzTraP2 26.3.1", "known_error": "In our tests on 16 doped crystals with gaps under 1 eV in r²SCAN, it missed 66 measured coefficients by 20 μV/K in the median, and nine in ten by under 70."}, "notes": ["Each mass is that of one parabolic band with as many holes and the same conductivity or Seebeck coefficient. Those are of the holes alone, and count the undoped crystal's own among them.", "The values without an axis are for grains of all orientations side by side. In so low a symmetry the axes are the conductivity's principal ones, which are found anew at each doping and temperature.", "While one sign of carrier conducts, the coefficient depends on how the relaxation time changes with energy, and not on its length. The second set of values has scattering in proportion to the density of states, which in doped crystals missed measurements by more, nearly always falling short, and sometimes had the wrong sign.", "The highest power factor is sought among the dopings of 10¹⁷ to 10²¹ per cm³ that give the coefficient the carriers' own sign, and leave the Fermi level within 0.5 eV of the gap.", "Doping only moves the Fermi level in the static crystal's bands, which is crude at 10²¹ per cm³. Phonon drag and polarons are left out, and whether the crystal can be so doped or so heated isn't calculated.", "The remaining notes are on the crystal's structure and ground state.", "Without spin–orbit coupling, the gap in r²SCAN of a compound of Pb, Bi or Po can be far wider than the real one, as it is in PbTe and Bi₂Te₃."], "caution": "Some of these results are doubtful; see the notes after them.", "structure": {"cell": {"a": 6.415, "b": 6.31, "c": 6.387, "beta": 112.63}, "sites": [["Ir", "4e", 0.1953, 0.0253, 0.2001], ["Bi", "4e", 0.3444, 0.6243, 0.1426], ["P", "4e", 0.1435, 0.14, 0.8321]], "relaxed_in": "r²SCAN", "starting_structure": "a calculated one from the Open Quantum Materials Database"}, "values": {"net_doping_per_cm3": [1e+18, 1e+19, 1e+20, 1e+21], "seebeck_coefficient_microvolt_per_K": {"300 K": [523, 327, 147, 32], "600 K": [272, 401, 219, 72], "900 K": [53, 213, 266, 111]}, "seebeck_coefficient_with_scattering_by_density_of_states_microvolt_per_K": {"300 K": [458, 266, 108, -13], "600 K": [75, 333, 164, 5], "900 K": [-89, 56, 194, 34]}, "seebeck_coefficient_by_axis_microvolt_per_K": {"best conducting": {"300 K": [519, 323, 144, 34], "600 K": [353, 400, 215, 75], "900 K": [164, 285, 265, 111]}, "second": {"300 K": [514, 319, 140, 25], "600 K": [130, 385, 211, 64], "900 K": [-94, 86, 253, 105]}, "third": {"300 K": [557, 361, 172, 35], "600 K": [294, 428, 243, 77], "900 K": [71, 231, 286, 116]}}, "conductivity_over_relaxation_time_1e18_per_ohm_m_s": {"300 K": [0.07, 0.7, 7.1, 48], "600 K": [0.15, 0.67, 6.4, 44], "900 K": [0.93, 1.1, 5.5, 40]}, "conductivity_over_relaxation_time_by_axis_1e18_per_ohm_m_s": {"best conducting": {"300 K": [0.12, 1.2, 12, 76], "600 K": [0.22, 1.1, 11, 72], "900 K": [1.3, 1.6, 9.0, 65]}, "second": {"300 K": [0.06, 0.6, 5.8, 35], "600 K": [0.14, 0.54, 5.1, 32], "900 K": [1.0, 1.0, 4.2, 29]}, "third": {"300 K": [0.028, 0.28, 3.4, 32], "600 K": [0.074, 0.34, 3.5, 29], "900 K": [0.53, 0.62, 3.2, 26]}}, "undoped_seebeck_coefficient_microvolt_per_K": {"300 K": 145, "600 K": 71, "900 K": 31}, "undoped_seebeck_coefficient_with_scattering_by_density_of_states_microvolt_per_K": {"300 K": -84, "600 K": -125, "900 K": -105}, "undoped_seebeck_coefficient_by_axis_microvolt_per_K": {"best conducting": {"300 K": 265, "600 K": 183, "900 K": 144}, "second": {"300 K": -39, "600 K": -94, "900 K": -114}, "third": {"300 K": 153, "600 K": 103, "900 K": 50}}, "undoped_conductivity_over_relaxation_time_1e18_per_ohm_m_s": {"300 K": 0.00065, "600 K": 0.13, "900 K": 0.93}, "undoped_conductivity_over_relaxation_time_by_axis_1e18_per_ohm_m_s": {"best conducting": {"300 K": 0.001, "600 K": 0.18, "900 K": 1.2}, "second": {"300 K": 0.00067, "600 K": 0.14, "900 K": 1.0}, "third": {"300 K": 0.00027, "600 K": 0.064, "900 K": 0.52}}, "undoped_carriers_of_each_sign_per_cm3": {"300 K": 5300000000000000.0, "600 K": 1e+18, "900 K": 8.5e+18}, "fermi_level_below_the_valence_band_top_eV": {"300 K": [-0.09, -0.02, 0.06, 0.25], "600 K": [-0.21, -0.11, 0.02, 0.24], "900 K": [-0.24, -0.2, -0.04, 0.21]}, "conductivity_mass_in_electron_masses": {"300 K": [0.4, 0.4, 0.4, 0.59], "600 K": [0.43, 0.43, 0.44, 0.64], "900 K": [0.51, 0.51, 0.52, 0.7]}, "seebeck_mass_in_electron_masses": {"300 K": [1.3, 1.3, 1.3, 1.1], "600 K": [1.2, 1.2, 1.2, 1.2], "900 K": [1.3, 1.3, 1.3, 1.4]}, "highest_power_factor_over_relaxation_time_1e10_W_per_m_K2_s": {"300 K": 15, "600 K": 34, "900 K": 53}, "doping_at_that_power_factor_per_cm3": {"300 K": 1e+20, "600 K": 2e+20, "900 K": 4e+20}, "seebeck_coefficient_at_that_power_factor_microvolt_per_K": {"300 K": 139, "600 K": 160, "900 K": 158}, "gap_of_these_bands_eV": 0.44}, "ground_state": {"method": "r²SCAN", "program": "dft", "energy_above_hull_meV_per_atom": 9, "magnetic_order": "none"}, "notes_on_the_results": {"notes": ["The bands are r²SCAN's, corrected by a fit to HSE06's own levels at 39 k-points. Near the edges the fit misses a point that is left out of it by about 7 meV, on average.", "The bands have a gap of 0.44 eV, against a gap of 0.25 eV in r²SCAN with spin–orbit coupling. HSE06 was made self-consistent on a thin k-mesh, which can widen a narrow gap by about 0.05 eV.", "Within 0.3 eV of their top, the valence bands have maxima at a point near k = (0.45, 0, −0.32) (2 valleys), at a point near k = (0.38, 0.5, −0.57) (2 valleys, 0.06 eV lower), at the zone-boundary point k = (0.5, 0, 0) (one valley, 0.26 eV lower), at a point near k = (0.35, 0, −0.58) (2 valleys, 0.28 eV lower) and further off at other points. Here k is in the reciprocal axes of the conventional cell. Valleys with a barrier of under 15 meV between them count as one. Where two bands cross, the interpolation can make the crossing look like a valley.", "The sums count the calculated bands' states within 1.2 eV of the band edges, with BoltzTraP2's limit on the Fermi function's argument (fd._FD_XMAX) set to 60. For the second set, our script finds the mean squared velocity at each energy in bins of 0.005 meV, on up to eight randomly shifted k-meshes.", "BoltzTraP2 interpolated the bands from 587 k-points that symmetry leaves distinct, and misses further points near the edges by about 4 meV. As a check, the sums were repeated with those further points in the interpolation, with other random shifts. That changes the given tables of Seebeck coefficients and conductivities by 3% or less, with a coefficient's size taken as at least 86 μV/K and at most 500.", "The undoped crystal's own electrons and holes change the coefficient by 10 μV/K or more up to 10¹⁹ per cm³ at 600 K and up to 10¹⁹ at 900 K, and the second set's often at heavier doping and lower temperature too. Those values hang on the gap, and on giving electrons and holes the same relaxation time.", "The undoped values hang on the gap, and the coefficient above all on the assumption that electrons and holes have the same relaxation time. At 300, 600 and 900 K the two sets disagree even in its sign, so the bands alone don't settle it. At 300 K they hold only for a perfect crystal, since a real one's defects can outnumber so few carriers."]}, "run_times": {"this_property": ["r²SCAN+SOC single point with band energies, 12 runs (12 atoms, 72 k-points): from 9 s (bands at 16 k-points) to 38 s (bands at 39 k-points) on 16 vCPUs, summing to 4.8 min.", "Gaussian-process model of a hybrid's correction to the bands, 3 runs: 2 s each on 4 vCPUs (AMD EPYC), summing to 6 s.", "HSE06+SOC single point with band energies, 3 runs (12 atoms, 20 k-points, light settings): from 58 s (bands at 9 k-points) to 1.8 min (bands at 12 k-points) on 16 vCPUs (AMD EPYC), summing to 4.0 min.", "BoltzTraP2, band interpolation and Boltzmann transport, 2 runs (12 atoms, 8 bands): 48 s (587 irreducible k-points) and 53 s (623 irreducible k-points) on 4 vCPUs (AMD EPYC).", "BoltzTraP2, band interpolation and search for valleys (12 atoms, 8 bands, 587 irreducible k-points): 26 s on 4 vCPUs (AMD EPYC).", "Together these used 2.5 vCPU-hours."]}}